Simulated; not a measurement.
{"subject": "A step of wet etching: the Si–N bond of SiH(OH)₂–NHSiH₃, attacked in water by F⁻ with NH₄⁺, with 3 further water molecules", "context": "The cluster is a free molecule that stands for one site of silicon nitride, with no lattice to hold it. The etchant is met in ammonium fluoride. Clusters and etchants are crossed systematically, so this needn't be a workable etch, and one step's rate isn't a film's etch rate.", "cluster_smiles": "O[SiH:1](O)[NH:2][SiH3]", "etchant_smiles": "[F-:3].[NH4+]", "numbered_atoms": "1 is the centre, 2 leaves it, and 3 or an atom like it attacks. Protons on N, O, S and halogens are free to move, so the names are of the starting forms.", "total_charge": 0, "method": {"search": "A learned potential (OrbMol-v2), with a correction for the solvent that we fitted to DFT, searched at random for the complexes, intermediates and saddles, with protons passing directly or by way of the other molecules. It kept only paths on which the named etchant breaks the named bond, though a water may bind the centre too, and which leave the cluster's other bonds whole. So an attack by another of the molecules, on another bond or on a capping group may be faster. Most of that search ran on a quicker network that we taught to copy the potential, which then refined the lowest. All structures are closed shells, so no path by way of radicals, or of the solid's own electrons and holes, was searched.", "structures_and_vibrations": "B3LYP-D4 in PySCF, in a C-PCM continuum of water with SMD's radii (but at least 2 Å for metals), then converged the lowest candidates, followed each saddle downhill to both its ends by relaxations in short steps, and gave the vibrations, by differences of its forces. Its basis is def2-SVP on H to F, and def2-TZVP on heavier atoms without the main groups' f functions, with diffuse functions on N, chalcogens and halogens. Every structure, vibration and energy here is from DFT or beyond. ", "energies": "Final energies are single points by PySCF, in the def2-TZVPD basis with density fitting, in SMD's continuum of water at 25 °C, with SMD18's radii for Br and I and at least 2 Å for each metal. Elements past Kr have def2's scalar-relativistic core potentials, and there is no other relativity, no spin–orbit coupling and no counterpoise correction. The second continuum is C-PCM, with 1.2 times the van der Waals radii (1.32 Å for H, and at least 2.4 Å for metals) and no surface tensions. The values in a vacuum are on the same structures. There most ions with two or more negative charges don't bind their last electrons, which only the basis holds in. CCSD(T) is a composite estimate of its basis limit in a vacuum, with ωB97M-V's solvation energy added: Hartree–Fock in quadruple zeta, MP2's correlation extrapolated from triple and quadruple zeta (both by PySCF), and Psi4's DLPNO-CCSD(T) less its local MP2 in triple zeta, with its normal cut-offs, but for a tight one on pairs and looser ones on triples. The bases are jun-cc-pV(n+d)Z for H, B to F and Al to Cl, cc-pwCVnZ for the d block, and aug-cc-pwCVnZ less its highest diffuse shell for the heavier p block, with core potentials from Cu on. The d block's outer cores and the heavier p block's d shells are correlated, and other cores are frozen. On 14 small reactions of ours, the local approximation was 0.014 eV (0.6% of their mean size) from canonical CCSD(T) on average, and at most 0.04 eV (3%), and bound every complex a little too weakly.", "charges_and_bond_orders": "Charges, Wiberg's bond orders (both in intrinsic atomic orbitals) and frontier levels are ωB97M-V's in SMD. Atoms are numbered by their lines in that point's own structure, and angles are in degrees.", "free_energies": "A free energy adds to each method's energy the zero-point and thermal terms of a rigid rotor and harmonic oscillator, with Grimme's free-rotor entropy for soft modes, at 1 mol/L. Each state is the lowest arrangement that was found for it, with no symmetry number or entropy of conformers, so values are for one bond. Changes of conformer and of hydrogen bonds, the moves of protons away from an intermediate's centre or within the reactants' and products' complexes, and a metal's uptake of water are all taken to be fast.", "barriers_and_rates": "The barrier is the largest rise in free energy along the path, from the separate reactants, their complex, or any intermediate that is reached before that rise's top. B3LYP-D4, with estimated thermal terms, judges which minima off the path are so reached. But where such a minimum seemed deep enough to raise the barrier, and its way in lay within about 30 kJ/mol of that top, ωB97M-V at 25 °C settles it for all methods. Every method's barrier is along the path that is lowest by ωB97M-V, which needn't be its own lowest. Rates are Eyring's, with no tunnelling or recrossing. The continuum is that of pure water at 25 °C at every temperature, which is a rough stand-in for a hot or concentrated bath, and its own entropy is counted in the energy. Bringing molecules together costs a gas's entropy here, so a barrier from the separate reactants probably grows too fast with temperature, by roughly 15 kJ/mol in 100 K, and these rates give no reliable activation energy."}, "known_errors": "These calculations missed their check against measurements, in every method. On 31 measured rates of molecules in water, ωB97M-V's barriers are 13 kJ/mol (17%) off on average, which is over a hundredfold in rate. It orders 49 of 53 clearly different pairs of molecules' rates rightly, but its differences are about as far off as the measured ones are large. Against 19 etch rates of Si, Ge and their compounds, each taken as one site's barrier, it's 27 kJ/mol (30%) off, and orders only 16 of 21 clear pairs rightly, so it doesn't predict selectivities. Its 22 activation energies are 30 kJ/mol (51%) too low on average. No molecule tested an oxidation, fluoride's attack on Si, or any bond of Si or Ge but Si–O, and nothing tested HfO₂, ZrO₂, a low-k film or any III–V compound but AlN. For Si–N bonds, ωB97M-V's barriers are 38 kJ/mol (40%) too low on average against six etch rates of silicon nitride, and they wrongly make it faster than silica in dilute HF. In our own tests, three new searches in place of the one, with an earlier and less thorough way of following them up, moved 102 barriers by 4 kJ/mol (6%) on average, 13 of them by over 10, and by at most 26. Converging and vibrating the structures again in a triple-zeta basis on every atom moved 21 smaller cases' barriers by 1.2 kJ/mol (1.4%) on average, and by at most 4. The forces leave out the grid's response. Adding it, on a finer grid, moved 34 structures' free energies by 0.3 kJ/mol on average (0.4% of a typical barrier), and by at most 3.", "separate_reactants": {"about": "The zero of every level is the cluster alone at 1 mol/L, and the etchant together with its waters at 1 mol/L, each in the continuum. That leaves out the coming together of F⁻ and NH₄⁺ from a dilute bath, whose free energy is −6 kJ/mol by ωB97M-V at 1 mol/L, from three waters round each. The etchant's waters are arranged as in a further search, for forms with fewer hydrogen bonds, whose softer vibrations lower the free energy. ", "cluster": {"centre": "Si2", "centre's_charge": 1.65, "centre's_neighbours": [{"atoms": "Si2–N4", "group": "NH(Si), which leaves", "length_ang": 1.708, "bond_order": 0.79, "charge": -1.21, "hydrogen_bonds_accepted": 0}, {"atoms": "Si2–O1", "group": "OH", "length_ang": 1.649, "bond_order": 0.76, "charge": -0.91, "hydrogen_bonds_accepted": 0, "angle_from_the_leaving_atom": 112}, {"atoms": "Si2–O3", "group": "OH", "length_ang": 1.65, "bond_order": 0.73, "charge": -0.92, "hydrogen_bonds_accepted": 0, "angle_from_the_leaving_atom": 103}, {"atoms": "Si2–H7", "group": "H", "length_ang": 1.475, "bond_order": 0.84, "charge": -0.22, "angle_from_the_leaving_atom": 116}], "highest_filled_eV": -9.888, "lowest_empty_eV": 0.871}, "etchant_with_its_waters": {"molecules": "F⁻ + NH₄⁺ + 3 H₂O", "highest_filled_eV": -11.274, "imaginary_modes_counted_as_real_per_cm": ["50i", "33i", "23i", "15i"]}}, "mechanism": "associative: the centre takes a new group, and the bond breaks afterwards", "lowest_path_found": [{"point": "the reactants' complex", "molecules": "Si₂H₇NO₂ + F⁻ + NH₄⁺ + 3 H₂O", "free_energy_at_25_C_kJ_per_mol": {"ωB97M-V": 29.1, "PBE0-D3(BJ)": 20.2, "r²SCAN-D4": 19.7, "LC-ωPBE-D3(BJ)": 32.3, "CCSD(T)": 35.0, "ωB97M-V in C-PCM": 21.4}, "energy_without_thermal_terms_by_ωB97M-V_kJ_per_mol": -55.8, "centre": "Si2", "centre's_charge": 1.61, "centre's_neighbours": [{"atoms": "Si2–N4", "group": "NH(Si), which leaves", "length_ang": 1.734, "bond_order": 0.74, "charge": -1.2, "hydrogen_bonds_accepted": 1}, {"atoms": "Si2–O1", "group": "OH", "length_ang": 1.65, "bond_order": 0.74, "charge": -0.91, "hydrogen_bonds_accepted": 1, "angle_from_the_leaving_atom": 108}, {"atoms": "Si2–O3", "group": "OH", "length_ang": 1.63, "bond_order": 0.81, "charge": -0.94, "hydrogen_bonds_accepted": 0, "angle_from_the_leaving_atom": 110}, {"atoms": "Si2–H12", "group": "H", "length_ang": 1.475, "bond_order": 0.85, "charge": -0.21, "angle_from_the_leaving_atom": 114}], "imaginary_modes_counted_as_real_per_cm": ["12i"]}, {"point": "saddle 1", "what": "Between the two ends of its descents, Si2–F6 forms.", "unstable_mode_per_cm": "79i", "that_mode_mostly_changes": ["Si2–F6"], "free_energy_at_25_C_kJ_per_mol": {"ωB97M-V": 45.6, "PBE0-D3(BJ)": 48.1, "r²SCAN-D4": 44.7, "LC-ωPBE-D3(BJ)": 51.9, "CCSD(T)": 53.8, "ωB97M-V in C-PCM": 42.8}, "energy_without_thermal_terms_by_ωB97M-V_kJ_per_mol": -37.8, "centre": "Si2", "centre's_charge": 1.62, "centre's_neighbours": [{"atoms": "Si2–N4", "group": "NH(Si), which leaves", "length_ang": 1.739, "bond_order": 0.73, "charge": -1.18, "hydrogen_bonds_accepted": 1}, {"atoms": "Si2–O1", "group": "OH", "length_ang": 1.683, "bond_order": 0.69, "charge": -0.94, "hydrogen_bonds_accepted": 0, "angle_from_the_leaving_atom": 103}, {"atoms": "Si2–O3", "group": "OH", "length_ang": 1.664, "bond_order": 0.72, "charge": -0.92, "hydrogen_bonds_accepted": 0, "angle_from_the_leaving_atom": 117}, {"atoms": "Si2–F6", "group": "F", "length_ang": 2.268, "bond_order": 0.17, "charge": -0.66, "hydrogen_bonds_accepted": 2, "angle_from_the_leaving_atom": 80}, {"atoms": "Si2–H12", "group": "H", "length_ang": 1.469, "bond_order": 0.83, "charge": -0.23, "angle_from_the_leaving_atom": 117}]}, {"point": "intermediate 1", "what": "an adduct", "molecules": "Si₂H₇NO₂F⁻ + NH₄⁺ + 3 H₂O", "free_energy_at_25_C_kJ_per_mol": {"ωB97M-V": 38.4, "PBE0-D3(BJ)": 38.5, "r²SCAN-D4": 34.7, "LC-ωPBE-D3(BJ)": 44.3, "CCSD(T)": 44.4, "ωB97M-V in C-PCM": 30.6}, "energy_without_thermal_terms_by_ωB97M-V_kJ_per_mol": -52.0, "centre": "Si2", "centre's_charge": 1.61, "centre's_neighbours": [{"atoms": "Si2–N4", "group": "NH(Si), which leaves", "length_ang": 1.739, "bond_order": 0.75, "charge": -1.19, "hydrogen_bonds_accepted": 0}, {"atoms": "Si2–O1", "group": "OH", "length_ang": 1.79, "bond_order": 0.53, "charge": -0.9, "hydrogen_bonds_accepted": 1, "angle_from_the_leaving_atom": 90}, {"atoms": "Si2–O3", "group": "OH", "length_ang": 1.707, "bond_order": 0.65, "charge": -0.89, "hydrogen_bonds_accepted": 1, "angle_from_the_leaving_atom": 121}, {"atoms": "Si2–F6", "group": "F", "length_ang": 1.783, "bond_order": 0.42, "charge": -0.64, "hydrogen_bonds_accepted": 1, "angle_from_the_leaving_atom": 90}, {"atoms": "Si2–H12", "group": "H", "length_ang": 1.487, "bond_order": 0.81, "charge": -0.26, "angle_from_the_leaving_atom": 123}]}, {"point": "saddle 2", "what": "Between the two ends of its descents, H19 moves from O8 to N4.", "unstable_mode_per_cm": "1080i", "that_mode_mostly_changes": ["N4–H19", "O8–H19"], "free_energy_at_25_C_kJ_per_mol": {"ωB97M-V": 69.7, "PBE0-D3(BJ)": 59.6, "r²SCAN-D4": 52.6, "LC-ωPBE-D3(BJ)": 71.5, "CCSD(T)": 76.4, "ωB97M-V in C-PCM": 57.4}, "energy_without_thermal_terms_by_ωB97M-V_kJ_per_mol": -10.8, "centre": "Si2", "centre's_charge": 1.63, "centre's_neighbours": [{"atoms": "Si2–N4", "group": "NH₂(Si), which leaves", "length_ang": 1.933, "bond_order": 0.49, "charge": -1.06, "hydrogen_bonds_accepted": 0}, {"atoms": "Si2–O1", "group": "OH", "length_ang": 1.694, "bond_order": 0.67, "charge": -0.9, "hydrogen_bonds_accepted": 1, "angle_from_the_leaving_atom": 87}, {"atoms": "Si2–O3", "group": "OH", "length_ang": 1.677, "bond_order": 0.7, "charge": -0.9, "hydrogen_bonds_accepted": 1, "angle_from_the_leaving_atom": 94}, {"atoms": "Si2–F6", "group": "F", "length_ang": 1.74, "bond_order": 0.47, "charge": -0.67, "hydrogen_bonds_accepted": 0, "angle_from_the_leaving_atom": 177}, {"atoms": "Si2–H12", "group": "H", "length_ang": 1.485, "bond_order": 0.81, "charge": -0.25, "angle_from_the_leaving_atom": 91}], "other_changing_bonds": [{"atoms": "N4–H19", "length_ang": 1.28, "bond_order": 0.45}, {"atoms": "O8–H19", "length_ang": 1.247, "bond_order": 0.41}]}, {"point": "intermediate 2", "what": "an adduct", "molecules": "Si₂H₈NO₂F + NH₃ + 3 H₂O", "free_energy_at_25_C_kJ_per_mol": {"ωB97M-V": 24.5, "PBE0-D3(BJ)": 25.6, "r²SCAN-D4": 21.7, "LC-ωPBE-D3(BJ)": 29.7, "CCSD(T)": 26.6, "ωB97M-V in C-PCM": 22.1}, "energy_without_thermal_terms_by_ωB97M-V_kJ_per_mol": -53.1, "centre": "Si2", "centre's_charge": 1.65, "centre's_neighbours": [{"atoms": "Si2–N4", "group": "NH₂(Si), which leaves", "length_ang": 2.057, "bond_order": 0.38, "charge": -0.94, "hydrogen_bonds_accepted": 0}, {"atoms": "Si2–O1", "group": "OH", "length_ang": 1.679, "bond_order": 0.69, "charge": -0.88, "hydrogen_bonds_accepted": 1, "angle_from_the_leaving_atom": 84}, {"atoms": "Si2–O3", "group": "OH", "length_ang": 1.659, "bond_order": 0.72, "charge": -0.89, "hydrogen_bonds_accepted": 2, "angle_from_the_leaving_atom": 87}, {"atoms": "Si2–F6", "group": "F", "length_ang": 1.7, "bond_order": 0.52, "charge": -0.65, "hydrogen_bonds_accepted": 0, "angle_from_the_leaving_atom": 177}, {"atoms": "Si2–H12", "group": "H", "length_ang": 1.476, "bond_order": 0.81, "charge": -0.24, "angle_from_the_leaving_atom": 86}]}, {"point": "saddle 3", "what": "Between the two ends of its descents, Si2–N4 breaks and H13 moves from O3 to N7.", "unstable_mode_per_cm": "749i", "that_mode_mostly_changes": ["O3–H13", "N7–H13"], "free_energy_at_25_C_kJ_per_mol": {"ωB97M-V": 29.6, "PBE0-D3(BJ)": 25.5, "r²SCAN-D4": 17.9, "LC-ωPBE-D3(BJ)": 31.5, "CCSD(T)": 34.5, "ωB97M-V in C-PCM": 27.4}, "energy_without_thermal_terms_by_ωB97M-V_kJ_per_mol": -40.7, "centre": "Si2", "centre's_charge": 1.64, "centre's_neighbours": [{"atoms": "Si2–N4", "group": "NH₂(Si), which leaves", "length_ang": 2.117, "bond_order": 0.34, "charge": -0.94, "hydrogen_bonds_accepted": 0}, {"atoms": "Si2–O1", "group": "OH", "length_ang": 1.685, "bond_order": 0.67, "charge": -0.89, "hydrogen_bonds_accepted": 1, "angle_from_the_leaving_atom": 83}, {"atoms": "Si2–O3", "group": "O", "length_ang": 1.63, "bond_order": 0.8, "charge": -0.96, "hydrogen_bonds_accepted": 3, "angle_from_the_leaving_atom": 88}, {"atoms": "Si2–F6", "group": "F", "length_ang": 1.709, "bond_order": 0.51, "charge": -0.65, "hydrogen_bonds_accepted": 0, "angle_from_the_leaving_atom": 174}, {"atoms": "Si2–H12", "group": "H", "length_ang": 1.478, "bond_order": 0.81, "charge": -0.25, "angle_from_the_leaving_atom": 84}], "other_changing_bonds": [{"atoms": "O3–H13", "length_ang": 1.241, "bond_order": 0.39}, {"atoms": "N7–H13", "length_ang": 1.258, "bond_order": 0.47}]}, {"point": "the products' complex", "molecules": "SiH₂O₂F⁻ + SiH₅N + NH₄⁺ + 3 H₂O", "free_energy_at_25_C_kJ_per_mol": {"ωB97M-V": 4.0, "PBE0-D3(BJ)": -4.0, "r²SCAN-D4": -7.4, "LC-ωPBE-D3(BJ)": 7.7, "CCSD(T)": 5.2, "ωB97M-V in C-PCM": 1.5}, "energy_without_thermal_terms_by_ωB97M-V_kJ_per_mol": -70.4, "centre": "Si2", "centre's_charge": 1.68, "centre's_neighbours": [{"atoms": "Si2–N4", "group": "NH₂(Si), which leaves", "length_ang": 3.725, "bond_order": 0, "charge": -0.99, "hydrogen_bonds_accepted": 1}, {"atoms": "Si2–O1", "group": "OH", "length_ang": 1.639, "bond_order": 0.78, "charge": -0.95, "hydrogen_bonds_accepted": 0}, {"atoms": "Si2–O3", "group": "O", "length_ang": 1.588, "bond_order": 0.94, "charge": -1.05, "hydrogen_bonds_accepted": 3}, {"atoms": "Si2–F6", "group": "F", "length_ang": 1.645, "bond_order": 0.57, "charge": -0.62, "hydrogen_bonds_accepted": 0}, {"atoms": "Si2–H12", "group": "H", "length_ang": 1.476, "bond_order": 0.83, "charge": -0.24}]}], "barrier": {"at_25_C_kJ_per_mol": {"ωB97M-V": 69.7, "PBE0-D3(BJ)": 59.6, "r²SCAN-D4": 52.6, "LC-ωPBE-D3(BJ)": 71.5, "CCSD(T)": 76.4, "ωB97M-V in C-PCM": 57.4}, "range_over_the_methods_kJ_per_mol": 23.8, "that_range_as_percent_of_ωB97M-V's_barrier": 34, "by_ωB97M-V_it_runs": "from the separate reactants to saddle 2", "its_parts_by_ωB97M-V_kJ_per_mol": {"energy_in_a_vacuum": -109.1, "the_continuum": 98.3, "zero_point_energy": 10.8, "thermal_enthalpy": -10.6, "minus_T_times_entropy": 80.4}, "the_same_rise_by_the_structures'_B3LYP-D4_kJ_per_mol": 74.9}, "rates": [{"celsius": 25, "barrier_by_ωB97M-V_kJ_per_mol": 69.7, "log10_of_the_rate_per_second_with_1_mol_per_L_of_etchant_with_its_parts_together": {"ωB97M-V": 0.6, "PBE0-D3(BJ)": 2.4, "r²SCAN-D4": 3.6, "LC-ωPBE-D3(BJ)": 0.3, "CCSD(T)": -0.6, "ωB97M-V in C-PCM": 2.7}}, {"celsius": 80, "barrier_by_ωB97M-V_kJ_per_mol": 83.2, "log10_of_the_rate_per_second_with_1_mol_per_L_of_etchant_with_its_parts_together": {"ωB97M-V": 0.6, "PBE0-D3(BJ)": 2.1, "r²SCAN-D4": 3.1, "LC-ωPBE-D3(BJ)": 0.3, "CCSD(T)": -0.4, "ωB97M-V in C-PCM": 2.4}}], "net_reaction": {"about": "That bond's reaction with the neutral reagent, between separate molecules in the continuum with no explicit water, each at 1 mol/L but for water, which is pure. Against eight measured equilibria, ωB97M-V's net reactions are 28 kJ/mol (109%) too favourable for the four in which HF replaces a borate's OH, and 6 (47%) off on average for the rest. Against the NBS tables (Wagman et al., J. Phys. Chem. Ref. Data 11, Suppl. 2, 1982), ωB97M-V in SMD hydrates a lone HF 14 kJ/mol (43%) too weakly, and a water 4 kJ/mol (16%) too strongly, which by itself makes the side with HF too high.", "smiles": "F + O[SiH](O)N[SiH3] >> N[SiH3] + O[SiH](O)F", "free_energy_at_25_C_kJ_per_mol": {"ωB97M-V": -73.5, "PBE0-D3(BJ)": -69.2, "r²SCAN-D4": -76.9, "LC-ωPBE-D3(BJ)": -69.1, "CCSD(T)": -72.3, "ωB97M-V in C-PCM": -74.9}, "energy_without_thermal_terms_by_ωB97M-V_kJ_per_mol": -65.8}, "other_saddles_or_held_points": {"about": "These are the structures' own B3LYP-D4 energies, with no thermal terms, above the reactants' complex. None is on the paths above.", "list": [{"between": ["the products' complex", "an adduct"], "is_a_saddle": true, "energy_kJ_per_mol": 31.3, "changing_bonds_ang": ["Si–N 2.35"]}, {"between": ["the reactants' complex", "an adduct"], "is_a_saddle": true, "energy_kJ_per_mol": 66.1, "changing_bonds_ang": ["Si–F 2.52"]}, {"between": ["the reactants' complex", "intermediate 2"], "is_a_saddle": true, "energy_kJ_per_mol": 78.7, "changing_bonds_ang": ["Si–F 2.60", "N–H 1.10"]}]}, "starts_in_the_search": 9704, "series": ["Si(OH)₂R–NHSiH₃, in which what changes is the group R on the centre", "SiH(OH)₂–NHSiH₃ with each etchant"], "structures_ang": {"the separate cluster": ["O 0.982 -0.563 -2.240", "Si -0.048 -0.750 -0.965", "O -1.412 0.172 -1.075", "N 0.648 -0.229 0.505", "Si -0.038 0.747 1.766", "H 1.426 0.293 -2.352", "H -0.391 -2.183 -1.034", "H -2.083 -0.057 -1.736", "H 1.610 -0.528 0.670", "H -1.376 0.244 2.165", "H -0.198 2.170 1.367", "H 0.881 0.684 2.928"], "the reactants' complex": ["O -1.020 -1.067 0.329", "Si -0.481 -0.376 1.727", "O 1.133 -0.474 1.935", "N -0.978 1.286 1.718", "Si -2.526 1.954 1.272", "F 2.669 0.467 0.140", "N 1.933 -1.266 -1.718", "O 0.831 2.206 -0.552", "O 0.498 -3.328 -0.314", "O -0.503 0.297 -1.957", "H -0.900 -0.573 -0.527", "H -1.077 -1.175 2.814", "H 1.762 -0.086 1.246", "H -0.492 1.843 2.427", "H -2.375 3.420 1.110", "H -2.955 1.344 -0.006", "H -3.587 1.706 2.286", "H 0.015 -3.958 -0.870", "H 1.554 -2.122 -1.262", "H 2.657 -1.516 -2.397", "H 1.148 -0.790 -2.189", "H 0.242 2.105 0.223", "H 1.603 1.621 -0.326", "H 2.316 -0.604 -0.983", "H -0.162 -2.639 -0.073", "H -1.242 0.627 -2.489", "H -0.064 1.098 -1.564"], "saddle 1": ["O -1.767 -0.553 -3.449", "Si -1.469 -0.489 -1.794", "O -3.023 -0.394 -1.206", "N -0.482 0.934 -1.633", "Si -0.269 1.930 -0.219", "F -1.053 -0.547 0.434", "N 1.409 -1.579 0.616", "O 2.215 -0.261 -1.819", "O 1.814 -0.427 3.219", "O -0.915 -0.112 3.025", "H -2.269 0.178 -3.838", "H -0.794 -1.785 -1.644", "H -3.034 -0.361 -0.236", "H -0.417 1.462 -2.506", "H 0.175 3.253 -0.741", "H -1.506 2.167 0.564", "H 0.801 1.449 0.685", "H 1.913 -1.164 -0.192", "H 0.400 -1.292 0.541", "H 1.774 -1.208 1.516", "H 1.496 -2.599 0.595", "H 1.339 0.189 -1.833", "H 2.862 0.459 -1.772", "H 0.843 -0.233 3.226", "H 2.243 0.442 3.206", "H -1.247 0.779 3.209", "H -1.037 -0.237 2.048"], "intermediate 1": ["O -0.671 -1.502 1.409", "Si -1.000 -1.444 -0.350", "O 0.614 -1.825 -0.755", "N -1.504 0.213 -0.192", "Si -1.949 1.052 1.246", "F -1.306 -1.358 -2.105", "N 1.547 -0.153 2.306", "O -0.326 0.633 -3.643", "O 1.902 0.295 -1.962", "O 1.982 1.792 0.310", "H -0.866 -2.350 1.829", "H -1.944 -2.591 -0.285", "H 1.147 -2.048 0.021", "H -1.727 0.699 -1.058", "H -0.817 1.390 2.147", "H -2.963 0.342 2.070", "H -2.552 2.345 0.816", "H 2.366 -0.765 2.375", "H 1.721 0.587 1.582", "H 1.387 0.290 3.217", "H 0.696 -0.719 2.028", "H -0.864 1.422 -3.475", "H -0.754 -0.081 -3.117", "H 1.210 0.573 -2.603", "H 1.507 -0.513 -1.553", "H 1.235 2.409 0.300", "H 1.928 1.309 -0.557"], "saddle 2": ["O -1.657 0.983 0.418", "Si -0.283 1.719 -0.245", "O 1.238 1.371 0.370", "N -0.241 0.261 -1.513", "Si -1.747 -0.061 -2.369", "F -0.421 3.020 0.903", "N -0.651 -1.338 1.845", "O 0.579 -1.896 -0.486", "O 2.904 -0.667 -0.466", "O 1.355 0.421 2.945", "H -2.092 1.533 1.086", "H -0.405 2.701 -1.352", "H 1.794 0.667 -0.040", "H 0.497 0.472 -2.195", "H -1.428 -0.631 -3.704", "H -2.545 -1.049 -1.609", "H -2.548 1.172 -2.568", "H -0.167 -1.733 0.983", "H 0.145 -0.849 -1.006", "H -1.324 -0.634 1.502", "H 0.049 -0.841 2.432", "H 0.348 -2.643 -1.057", "H -1.125 -2.069 2.382", "H 2.114 -1.279 -0.531", "H 3.239 -0.586 -1.371", "H 1.032 1.081 3.577", "H 1.342 0.877 2.068"], "intermediate 2": ["O 0.573 -1.780 -1.111", "Si -0.453 -0.455 -1.200", "O -0.002 0.958 -0.457", "N -1.100 -1.088 0.647", "Si -1.656 -2.793 0.738", "F 0.067 -0.005 -2.755", "N 1.097 2.927 -1.849", "O 2.289 -1.819 1.175", "O -1.793 2.269 1.214", "O 1.661 0.875 1.741", "H 1.104 -1.928 -1.908", "H -1.852 -0.636 -1.636", "H 0.419 1.702 -1.038", "H -1.847 -0.440 0.925", "H -2.674 -2.901 1.808", "H -0.487 -3.636 1.049", "H -2.254 -3.146 -0.566", "H -0.345 -0.927 1.325", "H 2.007 2.657 -2.229", "H 0.522 3.215 -2.644", "H 1.251 3.761 -1.277", "H 1.743 -1.908 0.367", "H 2.121 -0.892 1.457", "H -1.142 1.816 0.630", "H -1.393 2.232 2.095", "H 1.102 0.990 2.525", "H 1.043 0.954 0.976"], "saddle 3": ["O 0.568 -1.741 -1.112", "Si -0.442 -0.395 -1.183", "O 0.016 0.986 -0.449", "N -1.103 -1.099 0.701", "Si -1.647 -2.798 0.754", "F 0.049 0.026 -2.766", "N 1.083 2.825 -1.761", "O 2.286 -1.793 1.151", "O -1.773 2.306 1.100", "O 1.649 0.894 1.682", "H 1.088 -1.882 -1.918", "H -1.848 -0.596 -1.591", "H 0.541 1.888 -1.120", "H -1.847 -0.451 0.979", "H -2.645 -2.963 1.837", "H -0.471 -3.651 1.013", "H -2.273 -3.122 -0.546", "H -0.341 -0.937 1.369", "H 1.974 2.520 -2.164", "H 0.483 3.136 -2.530", "H 1.270 3.633 -1.160", "H 1.732 -1.878 0.348", "H 2.122 -0.866 1.434", "H -1.113 1.818 0.542", "H -1.470 2.170 2.010", "H 1.095 1.019 2.467", "H 1.020 0.951 0.910"], "the products' complex": ["O -1.012 0.148 2.520", "Si -1.894 0.764 1.283", "O -1.053 1.264 0.033", "N 1.191 -1.286 1.678", "Si 0.662 -2.777 0.942", "F -2.903 -0.440 0.795", "N -0.490 -0.268 -2.095", "O 1.559 1.760 0.092", "O -1.650 3.408 -1.453", "O 2.329 -0.170 -1.672", "H -0.196 -0.382 2.268", "H -2.803 1.767 1.872", "H 0.548 -0.368 -2.061", "H 1.596 -0.597 1.037", "H 0.125 -3.638 2.022", "H 1.732 -3.521 0.224", "H -0.408 -2.447 -0.028", "H -0.788 0.325 -1.255", "H 1.828 -1.389 2.471", "H -0.926 -1.193 -2.044", "H -0.767 0.186 -2.970", "H 0.572 1.592 0.139", "H 1.866 1.754 1.011", "H -2.572 3.312 -1.731", "H -1.471 2.608 -0.887", "H 2.756 -0.917 -1.226", "H 2.168 0.504 -0.964"]}, "run_times": ["search by a learned potential (OrbMol-v2) plus a model of solvation (27 atoms): 1,043 s on 32 vCPUs (AMD EPYC).", "convergence of saddles, with the descents to their ends, by B3LYP-D4 in C-PCM water, in PySCF, 8 runs (27 atoms): 496 to 1,005 s each on 8 vCPUs (AMD EPYC, Intel Xeon).", "relaxation of the lowest candidates by B3LYP-D4 in C-PCM water, in PySCF, 4 runs (27 atoms): 276 to 599 s each on 8 vCPUs (AMD EPYC).", "vibrations by B3LYP-D4 in C-PCM water, in PySCF, 7 runs (27 atoms): 695 to 1,282 s each on 16 vCPUs (AMD EPYC, Intel Xeon).", "def2-TZVPD single points in PySCF, in four functionals in SMD water, and in ωB97M-V also in C-PCM and a vacuum, 16 runs (2 to 27 atoms): 11 to 948 s each on 4 vCPUs (AMD EPYC, Intel Xeon).", "search by a learned potential (OrbMol-v2) plus a model of solvation, 2 runs (12 to 15 atoms): 86 to 397 s each on 16 vCPUs (AMD EPYC).", "relaxation of the lowest candidates by B3LYP-D4 in C-PCM water, in PySCF, 5 runs (2 to 15 atoms): 12 to 152 s each on 4 vCPUs (AMD EPYC).", "vibrations by B3LYP-D4 in C-PCM water, in PySCF, 5 runs (2 to 15 atoms): 7 to 250 s each on 4 vCPUs (AMD EPYC).", "search by a learned potential (OrbMol-v2) plus a model of solvation, 3 runs (2 to 7 atoms): 11 to 138 s each on 4 vCPUs (AMD EPYC)."]}